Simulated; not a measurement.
{"property": "adsorption energy", "adsorbate": "CCTBA", "adsorbate_name": "dicobalt hexacarbonyl tert-butylacetylene", "adsorbate_formula": "C12H10Co2O6", "surface": "Ru(0001), with a quarter layer of O in hcp hollows (2×2)", "series": ["Adsorption of CCTBA on metals with adsorbed O, changing the metal, with its usual cover of O", "Adsorption of CCTBA on the metals, nitrides and oxides that meet in selective deposition, changing the surface", "Adsorption of CCTBA on Ru(0001), changing how the surface is ended"], "definition": "The energy of the slab with one adsorbate, less those of the relaxed clean slab and the free adsorbate, so that a negative one means binding. It has no zero-point, thermal or spin–orbit term.", "method": "Plane-wave PAW DFT, with a dipole correction and Gaussian smearing of 0.2 eV, extrapolated to none. r²SCAN+rVV10 relaxed the slabs at a cutoff of 570 eV with a shifted 2×2 mesh, and their energies are single points with a shifted 3×3 mesh. rev-vdW-DF2 and vdW-DF2 each relaxed the lowest structure and its references again, with no search of its own (so a looser form may be lower in it) and with the slab scaled to its own lattice, at 510 eV (570 for vdW-DF2). The free adsorbate is in a box, at Γ with 0.01 eV of smearing, relaxed from a conformer that the learned potential OrbMol chose. The DFT code's cutoffs are the middle of a smooth edge, and its single points have its search for lower electronic states. The slab's runs have no spin, and that with the adsorbate was tested for a magnetic state.", "slab": "The slab was cut from the bulk crystal, with 4 atomic layers. The lowest 2 are held at the bulk's places. Its pattern was then repeated in a wider cell. Its cell has 112 Ru and 7 O, and one adsorbate on one side, which is 0.57 per nm².", "search": "The learned potential PET-MAD with D3 and another learned potential proposed poses from 240 starts and 64 further moves. DFT took a few steps in 14 trials, and went on to relax 4. The search was for the whole molecule, and didn't look for its reactions, whose products may lie much lower. A further search with PET-MAD, from 80 more starts, let the molecule's ligands slip on its metal, and DFT's trials include its best whole poses. Starts were put in contact, so a barrier may lie between the gas and a structure here.", "known_errors": "This sort of face wasn't checked against measurements. On others r²SCAN+rVV10 mostly bound small adsorbates too strongly, with mean errors of 23% for atoms, radicals and CO on bare metals, 31% for other molecules there and 41% on bare conducting compounds. Against the RPA on its own structures, on Cu, Ru, Mo and TiN, r²SCAN+rVV10 bound molecules more strongly by 0.42 eV on average (44%, in 38 cases), and atoms and radicals by 0.45 eV (12%, in 17). rev-vdW-DF2 did so by 21% and 13%. In 70 random cases, two searches that were at least as thorough as this one differed by over 0.05 eV in five (by up to 1.2 eV, or about 50%), and in a sixth only one of them found a minimum with the molecule whole. So a lower structure is missed in a few per cent or more. In 25 cases, 1.3 to 2 times the area moved the energy by 0.02 eV on average (1%), and 0.19 at most. On ten metallic faces two more held layers moved CO's and O's energies by 0.06 eV on average (2%), and by 0.13 at most.", "doubts": ["Some of these results are doubtful; see the notes after them."], "adsorption_energy_eV": {"r²SCAN+rVV10": -3.83, "rev-vdW-DF2": -3.28, "vdW-DF2": null}, "why_null": {"vdW-DF2": "It didn't keep this form in that functional. It is split into C11H10Co2O5 (bonded to the surface's Ru) and CO (bonded to the surface's O and Ru). Within the adsorbate 2 Co–C and 1 Co–Co bonds opened. Within the slab 2 Ru–O bonds opened."}, "agreement": "The 2 functionals agree on the sign. They span 0.55 eV, or 14% of r²SCAN+rVV10's value.", "lower_product_from_another_start": {"about": "So in r²SCAN+rVV10 the whole adsorbate is at best metastable. The barrier to this wasn't calculated and may be high, and other products may lie lower.", "binding": "It is split into C12H9Co2O6 (bonded to the surface's O and Ru) and H (bonded to the surface's Ru). Within the adsorbate 1 C–H bond opened. Within the slab 2 Ru–O bonds opened.", "energy_from_the_same_zero_eV": {"r²SCAN+rVV10": -4.83, "rev-vdW-DF2": -4.15, "vdW-DF2": -0.66}}, "in_r²SCAN+rVV10": {"geometry": {"about": "A bond here is a distance within 0.4 Å of the sum of two covalent radii, or 0.3 Å with H.", "binding": "1 of its Co is bonded to 2 Ru of the surface; 1 of its C is bonded to 2 Ru of the surface; 2 of its C are each bonded to 3 Ru of the surface; 1 of its C is bonded to 1 Ru of the surface; 1 of its C is bonded to 1 O and 1 Ru of the surface; 1 of its Co is bonded to 1 Ru of the surface; 3 of its O are each bonded to 1 Ru of the surface. Within the slab 2 Ru–O bonds opened.", "bonds_to_the_surface": {"adsorbate Co (which had bonds to 5 C and 1 Co) to surface Ru (which had 1 O among its neighbours)": {"ang": [2.51, 2.63, 3.04], "bond_index_ICOBI": [0.23, 0.18, 0.08]}, "adsorbate C (which had bonds to 1 C, 1 H and 2 Co) to surface Ru": {"ang": [2.06], "bond_index_ICOBI": [0.58]}, "adsorbate C (which had bonds to 1 Co and 1 O) to surface Ru (which had 1 O among its neighbours)": {"ang": [2.09, 2.1, 2.13, 2.15, 2.25, 2.38], "bond_index_ICOBI": [0.5, 0.56, 0.48, 0.44, 0.37, 0.26]}, "adsorbate C (which had bonds to 1 Co and 1 O) to surface O (which had bonds to 3 Ru)": {"ang": [1.3], "bond_index_ICOBI": [1.23]}, "adsorbate O (which had bonds to 1 C) to surface Ru": {"ang": [2.1, 2.16, 2.19], "bond_index_ICOBI": [0.34, 0.28, 0.27]}, "adsorbate C (which had bonds to 1 Co and 1 O) to surface Ru": {"ang": [2.23, 2.27], "bond_index_ICOBI": [0.26, 0.22]}, "adsorbate C (which had bonds to 1 C, 1 H and 2 Co) to surface Ru (which had 1 O among its neighbours)": {"ang": [2.6], "bond_index_ICOBI": [0.2]}}, "height_of_its_lowest_C_over_the_outermost_O_ang": 0.31, "its_most_changed_bonds_free_and_adsorbed_ang": {"Co–Co": [[2.445, 3.025]], "Co–C": [[1.94, 2.315], [1.784, 2.102], [1.944, 2.189], [1.749, 1.948]], "C–O": [[1.142, 1.301], [1.141, 1.238], [1.142, 1.228], [1.143, 1.179]]}, "largest_move_in_the_slab_but_for_H_ang": {"O": 1.59}, "shortest_distance_to_its_periodic_images_ang": 6.34}, "parts_of_the_energy_eV": {"straining_the_slab": 3.44, "straining_the_adsorbate": 7.57, "between_its_periodic_images_without_the_slab": -0.01, "joining_the_two_in_those_shapes": -14.83}, "rVV10's_term_within_the_whole_eV": -1.69, "bader_charges_e": {"net_on_the_adsorbate's_atoms": -0.86, "at_its_closest_bonds_before_and_after": {"surface O (which had bonds to 3 Ru)": [-0.93, -1.11], "adsorbate O (which had bonds to 1 C)": [-1.19, -1.11], "surface Ru": [-0.01, 0.14], "adsorbate C (which had bonds to 1 Co and 1 O)": [1.02, 0.48]}}, "dipole_of_the_free_adsorbate_debye": 2.81, "work_function_clean_and_covered_eV": [5.29, 5.28], "d_band_centre_of_the_clean_site_from_the_fermi_level_eV": {"Ru": -1.81}, "other_relaxed_structures": [{"binding": "1 of its Co is bonded to 3 Ru of the surface; 3 of its C are each bonded to 3 Ru of the surface; 3 of its O are each bonded to 1 Ru of the surface.", "closest_bonds": ["adsorbate Co (which had bonds to 5 C and 1 Co) to surface Ru (which had 1 O among its neighbours), 2.59 Å", "adsorbate Co (which had bonds to 5 C and 1 Co) to surface Ru (which had 1 O among its neighbours), 2.61 Å"], "energy_from_the_same_zero_eV": -3.68}], "structure": {"about": "In Å, from the slab's nearest atom, with z along the outward normal.", "cell_ang": [[14.271, 0.0, 0.0], [-7.136, 12.359, 0.0], [0.0, 0.0, 31.0]], "adsorbate": ["C -5.25 0.87 2.62", "C -4.18 1.97 2.50", "C -4.89 3.34 2.52", "C -3.27 1.88 3.73", "C -3.46 1.82 1.16", "C -4.17 1.82 -0.04", "Co -2.74 0.19 0.28", "C -2.17 -0.37 1.83", "O -1.77 -0.83 2.79", "C -0.97 -0.84 -0.21", "O -0.77 -2.11 -0.01", "C -3.90 -1.36 0.10", "O -4.17 -2.11 0.98", "Co -2.33 3.19 0.28", "C -1.74 3.92 1.75", "O -1.27 4.49 2.62", "C -0.66 2.82 -0.35", "O 0.48 2.77 0.09", "C -2.88 4.88 -0.38", "O -3.24 5.95 0.12", "H -5.79 0.99 3.56", "H -4.80 -0.12 2.61", "H -5.98 0.92 1.81", "H -5.54 3.48 1.65", "H -5.50 3.42 3.42", "H -4.17 4.17 2.53", "H -2.96 0.86 3.94", "H -2.37 2.49 3.63", "H -3.81 2.25 4.60", "H -5.25 2.01 0.10"], "nearest_atoms_of_the_slab": ["O 0.00 0.00 0.00", "Ru -4.25 1.09 -1.97", "Ru -3.83 3.69 -1.81", "Ru -4.73 -1.53 -1.81", "Ru -0.29 -2.42 -2.03", "Ru -1.76 1.97 -1.97", "Ru -1.30 4.59 -1.80", "Ru 0.80 2.83 -2.04", "Ru -3.32 6.40 -2.01", "Ru -2.28 -0.67 -2.04", "O -5.56 4.11 -0.79", "Ru 0.31 0.19 -2.03", "Ru -6.46 2.80 -1.98", "O -6.49 -1.24 -0.79", "O -0.15 5.91 -0.76", "Ru -2.83 -3.27 -1.98", "Ru -6.92 0.28 -1.96", "O -2.30 -4.81 -0.84", "Ru -5.93 5.61 -1.98", "O 3.82 2.26 -0.82", "Ru -0.77 7.37 -1.96", "Ru 1.38 5.51 -1.95", "Ru 2.77 1.01 -1.97", "Ru -0.68 -5.10 -1.95", "Ru 3.29 3.82 -1.95", "Ru -2.80 4.87 -4.02", "O -4.33 9.33 -0.83", "Ru 2.30 -1.48 -1.96"]}}, "as_the_other_functionals_relaxed_it": {"rev-vdW-DF2": {"lattice_longer_by_percent": 0.5, "binding": "1 of its Co is bonded to 2 Ru of the surface; 2 of its C are each bonded to 1 Ru of the surface; 2 of its C are each bonded to 3 Ru of the surface; 1 of its C is bonded to 1 O and 1 Ru of the surface; 1 of its Co is bonded to 1 Ru of the surface; 3 of its O are each bonded to 1 Ru of the surface. Within the slab 2 Ru–O bonds opened.", "bond_from_its_Co_to_Ru_ang": 2.53}}, "orbital_levels_from_the_vacuum_eV": {"about": "An empty level within 1.2 eV of the vacuum is left out.", "r²SCAN+rVV10": {"free_adsorbate": {"highest_filled": -6.08, "lowest_empty": -3.33}}}, "notes_on_the_results": {"doubts": ["It counts as whole, but has 1 Co–C and 1 Co–Co bonds stretched by over 18%, and so has gone part of the way to a reaction."]}, "runs_below": "They are those on the slab with its adsorbate, and any that ran out of memory. The references' had like inputs, and are left out with their warnings. The first steps were stopped after six on purpose, which the DFT code can call a failure.", "run_times": ["relaxations with a learned potential, and not DFT (149 atoms): 64 s on one shared H100.", "search for poses with the learned potential PET-MAD-S 1.6.0 and D3, 2 runs (149 atoms): 2,026 to 2,104 s each on 16 vCPUs (AMD EPYC).", "r²SCAN+rVV10 first steps from several poses in the DFT code, 4 runs (149 atoms): 775 to 3,098 s each on 16 vCPUs (AMD EPYC, Intel Xeon).", "r²SCAN+rVV10 relaxation, 4 runs (149 atoms): 1,434 to 2,659 s each on 16 vCPUs (AMD EPYC, Intel Xeon).", "r²SCAN+rVV10 single point (149 atoms): 1,693 s on 60 vCPUs (AMD EPYC).", "r²SCAN+rVV10 single point, 2 runs (149 atoms): 649 to 1,211 s each on 32 vCPUs (Intel Xeon).", "rev-vdW-DF2 relaxation, 2 runs (149 atoms): 450 to 676 s each on 16 vCPUs (AMD EPYC, Intel Xeon).", "rev-vdW-DF2 single point, 2 runs (149 atoms): 239 to 378 s each on 32 vCPUs (AMD EPYC, Intel Xeon).", "vdW-DF2 relaxation, 2 runs (149 atoms): 1,023 to 2,528 s each on 16 vCPUs (AMD EPYC, Intel Xeon).", "vdW-DF2 single point, 2 runs (149 atoms): 154 to 566 s each on 32 vCPUs (AMD EPYC, Intel Xeon)."]}